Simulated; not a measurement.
{"formula": "SiC", "crystal": "4H-SiC", "space_group": "P6_3mc", "property": "how much a point defect lowers the lattice thermal conductivity", "of": {"defect": "Nb on Si's site", "site": "2a (0, 0, 0)", "charge": 1, "unpaired_electrons": 0, "guest's_distance_from_that_site_in_r²SCAN_Å": 0.06, "masses_amu": {"Nb": 92.9, "Si": 28.1}, "1e20_per_cm3_as_percent_of_the_atoms": 0.1}, "series": ["Defects on Si's site in 4H-SiC, at a charge of +1, as scatterers of heat", "Nb on Si's site in 4H-SiC, at each charge, as a scatterer of heat", "Nb on Si's site in different crystals, at a charge of +1, as a scatterer of heat"], "method": {"programs": "VASP 6.6.1 for the forces, phono3py 4.13 for three-phonon scattering and the Boltzmann equation, FourPhonon 1.3 for four-phonon scattering, and our own scripts for the sum over the three lowest branches, isotope scattering (by Tamura's formula), relaxations, force constants and T-matrix", "steps": ["The defect's spin and starting structure were taken from a separate search of ours in VASP, among several structures. By that search's energies in r²SCAN, set against HSE06's band edges, this is its stable charge for Fermi levels from 0 to 2.26 eV above the valence-band top, in a gap of 3.14 eV.", "It was relaxed in r²SCAN in supercells of 72 and 256 sites, and from r²SCAN's structure in HSE06 and in PBEsol in 72, each at that method's own lattice constants, in a uniform background charge. Since one k-point can distort a defect in the small supercell, r²SCAN relaxed it there with 3 symmetric ones, and the force that one alone then leaves was taken out of the other two methods' relaxations. Its distances and stretching constants are given for the large supercell in r²SCAN, and for the small one in the other two.", "In each of those, force constants were calculated for the guest and its first neighbours, and for any far-moved or spin-bearing atoms and their neighbours, by moves of ±0.02 Å, with symmetry used for equivalent atoms. In r²SCAN's small supercell that was done for the nearest 18 atoms, out to about the second neighbours, and every method takes the outer ones' part from there. HSE06 and PBEsol take the change from the small supercell to the large one from r²SCAN. Further out, to about 8 Å, the change in the force constants comes from the defect's strain and the pure crystal's third-order constants.", "Each phonon's rate of scattering is the T-matrix's, which holds to all orders for one defect in an endless crystal (after Mingo and others, 2010). It's averaged over the defect's orientations, multiplied by the concentration, and added to the phonon's other rates. A rate that is given for a frequency is a weighted mean over the phonons within about 12% of it, each scaled to it as the fourth power (or within about 20% and as the square, for the pure crystal's). So near a sharp resonance it can be far from the rate at that very frequency. Mass and bonds interfere, so their separate parts don't add up to the whole. A resonance here is a frequency at which one scattering channel's phase shift rises through an odd multiple of π/2, where that channel scatters as strongly as it can. It may be sharp or very broad, and is counted only if the shift goes on by at least 0.1π before it falls back. The shifts are found with the crystal's spectrum smoothed over about 0.2% of its highest frequency, so a resonance that needs a sharper feature of that spectrum, such as a flat band's edge, isn't counted. In 200 tests on coarser grids of frequencies and wavevectors, 96% gave the same result within 3%. In the others the lowest resonance moved by up to 60%, or was found on only one grid.", "The pure crystal was relaxed in each method, at 0 K and with no thermal expansion. HSE06's was relaxed in r²SCAN with the hybrid's change in the forces and stress added, as found in a supercell of 72 atoms.", "Its harmonic force constants come from moving each atom by ±0.02 Å, in r²SCAN in a supercell of 256 atoms. HSE06's and PBEsol's are those, plus the method's own difference from r²SCAN in 72 atoms. Each supercell has one k-point, away from Γ, and a cutoff of 420 eV. The dipoles' long-range part has VASP's Born charges in PBEsol, and the electronic permittivity in r²SCAN from our DFT code. It's multiplied by 1.02 in HSE06 and 0.92 in PBEsol, as fitted to their distant force constants.", "Its third- and fourth-order constants were fitted to the forces in small, randomly shaken supercells, in r²SCAN and in PBEsol. HSE06 has no fit of its own. It takes r²SCAN's, with the third order multiplied by 1.03, the ratio of the two methods' cubic forces in one shaken supercell.", "The conductivity is the lattice's alone, with three-phonon, four-phonon and natural isotope scattering, and is a mean over directions unless one is named. Relaxation times were summed over a mesh of 3,703 wavevectors, except in the three lowest branches, which our own script summed over 6,000 distinct ones that crowd towards Γ. There the three- and four-phonon rates are interpolated, with the three-phonon ones near Γ calculated on meshes two and four times as fine. For longer waves than were calculated, both are taken to fall as the square of the frequency. What the full solution of the Boltzmann equation adds to the relaxation times' result was taken from a mesh of 1,125 wavevectors, and the tunnelling between branches was added."], "known_error": "This method missed our pass mark against measurements at 300 K. For 11 impurities that give few free carriers, r²SCAN's added thermal resistivity is typically off by a factor of 1.6, either way, where the mark was 1.5. The worst three are off by 2.5 to 3, and the conductivity itself typically by 22%. Of 21 pairs of their samples that differ clearly, 15 are in the right order. A twelfth impurity gave no result. It's much worse for dopants that give free carriers. For five in Si, 3C-SiC and GaN, the measured added resistivity is typically four times r²SCAN's, and can be far more, probably because the carriers' own scattering is left out. So these values aren't those of a crystal with that many free carriers. The change in the force constants is cut off beyond the nearest atoms, in every method alike. Against r²SCAN's own forces for a frozen sound wave, on ten dopants, that put the bonds' part of the scattering off by about 10% in the middle of the acoustic band, and by a typical factor of 1.5 (2.7 at worst) at the lowest frequencies tested, either way. Against published calculations of 12 defects, r²SCAN's added resistivity is within 40% for nine. For three shallow dopants it's about two to four times smaller than theirs, which we haven't explained."}, "results": {"r²SCAN": {"mean_conductivity_at_300_K_without_free_carriers_W_per_m_K": {"pure": 412, "1e17 per cm³": 409, "1e18 per cm³": 387, "1e19 per cm³": 302, "1e20 per cm³": 159, "1e21 per cm³": 53.3}, "defects_per_cm3_that_lower_it_by": {"a tenth": 1.9e+18, "half": 4.8e+19}, "with_1e20_defects_per_cm3": {"fall_at_300_K_percent": 61, "added_thermal_resistivity_at_300_K_m_K_per_kW": 3.9, "conductivity_at_300_K_with_part_of_the_scattering_W_per_m_K": {"the change of mass alone": 183, "the change of the bonds alone": 252}, "other_conductivities_W_per_m_K": {"across c, at 300 K": {"pure": 438, "with_defects": 165}, "along c, at 300 K": {"pure": 360, "with_defects": 148}, "at 200 K": {"pure": 898, "with_defects": 248}, "at 400 K": {"pure": 260, "with_defects": 121}, "at 600 K": {"pure": 150, "with_defects": 84.1}, "with boundaries that limit free paths to 20 nm, at 300 K": {"pure": 32.1, "with_defects": 25.1}, "with boundaries that limit free paths to 100 nm, at 300 K": {"pure": 93.8, "with_defects": 51.6}, "with boundaries that limit free paths to 1000 nm, at 300 K": {"pure": 233, "with_defects": 84.2}}, "below_which_half_of_the_heat_is_carried_by_relaxation_times_at_300_K": {"frequency_THz": {"pure": 5.1}, "free_path_nm": {"pure": 700}}, "mean_scattering_rates_of_phonons_at_300_K_per_ns": {"2 THz": {"by_the_defects": 0.81, "by_their_mass_alone": 0.46, "by_their_bonds_alone": 0.24, "in_the_pure_crystal": 1.9}, "3 THz": {"by_the_defects": 6.7, "by_their_mass_alone": 3.1, "by_their_bonds_alone": 1.3, "in_the_pure_crystal": 6.6}, "4 THz": {"by_the_defects": 76, "by_their_mass_alone": 16, "by_their_bonds_alone": 4.4, "in_the_pure_crystal": 6.6}, "6 THz": {"by_the_defects": 270, "by_their_mass_alone": 300, "by_their_bonds_alone": 36, "in_the_pure_crystal": 22}, "8 THz": {"by_the_defects": 93, "by_their_mass_alone": 95, "by_their_bonds_alone": 100, "in_the_pure_crystal": 30}, "12 THz": {"by_the_defects": 72, "by_their_mass_alone": 59, "by_their_bonds_alone": 36, "in_the_pure_crystal": 100}}}, "lowest_resonance": {"frequency_THz": 4.7}, "the_guest's_neighbours": [{"to": "3 C", "distance_Å": 2.02, "stretching_constant_eV_per_Å2": 15.1}, {"to": "1 C", "distance_Å": 2.04, "stretching_constant_eV_per_Å2": 13.8}], "Si's_neighbours_in_the_pure_crystal": [{"to": "4 C", "distance_Å": 1.88, "stretching_constant_eV_per_Å2": 10.2}], "principal_stiffnesses_against_moving_that_atom_alone_eV_per_Å2": {"Nb": [25.8, 31.5, 31.5], "Si in the pure crystal": [25.7, 26.7, 26.7]}}, "HSE06": {"mean_conductivity_at_300_K_without_free_carriers_W_per_m_K": {"pure": 454, "1e17 per cm³": 450, "1e18 per cm³": 421, "1e19 per cm³": 321, "1e20 per cm³": 167, "1e21 per cm³": 54.9}, "defects_per_cm3_that_lower_it_by": {"a tenth": 1.5e+18, "half": 4.2e+19}, "with_1e20_defects_per_cm3": {"fall_at_300_K_percent": 63, "added_thermal_resistivity_at_300_K_m_K_per_kW": 3.8, "conductivity_at_300_K_with_part_of_the_scattering_W_per_m_K": {"the change of mass alone": 194, "the change of the bonds alone": 266}, "other_conductivities_W_per_m_K": {"across c, at 300 K": {"pure": 482, "with_defects": 173}, "along c, at 300 K": {"pure": 396, "with_defects": 155}, "at 200 K": {"pure": 973, "with_defects": 254}, "at 400 K": {"pure": 287, "with_defects": 127}, "at 600 K": {"pure": 165, "with_defects": 89.3}, "with boundaries that limit free paths to 20 nm, at 300 K": {"pure": 33.0, "with_defects": 25.8}, "with boundaries that limit free paths to 100 nm, at 300 K": {"pure": 98.2, "with_defects": 53.7}, "with boundaries that limit free paths to 1000 nm, at 300 K": {"pure": 251, "with_defects": 87.6}}, "below_which_half_of_the_heat_is_carried_by_relaxation_times_at_300_K": {"frequency_THz": {"pure": 5.1}, "free_path_nm": {"pure": 820}}, "mean_scattering_rates_of_phonons_at_300_K_per_ns": {"2 THz": {"by_the_defects": 0.84, "by_their_mass_alone": 0.46, "by_their_bonds_alone": 0.26, "in_the_pure_crystal": 1.8}, "3 THz": {"by_the_defects": 7.3, "by_their_mass_alone": 3.1, "by_their_bonds_alone": 1.4, "in_the_pure_crystal": 6.0}, "4 THz": {"by_the_defects": 94, "by_their_mass_alone": 16, "by_their_bonds_alone": 4.9, "in_the_pure_crystal": 5.9}, "6 THz": {"by_the_defects": 250, "by_their_mass_alone": 300, "by_their_bonds_alone": 44, "in_the_pure_crystal": 20}, "8 THz": {"by_the_defects": 92, "by_their_mass_alone": 94, "by_their_bonds_alone": 100, "in_the_pure_crystal": 30}, "12 THz": {"by_the_defects": 72, "by_their_mass_alone": 60, "by_their_bonds_alone": 35, "in_the_pure_crystal": 91}}}, "lowest_resonance": {"frequency_THz": 4.6}, "the_guest's_neighbours": [{"to": "3 C", "distance_Å": 2.0, "stretching_constant_eV_per_Å2": 15.8}, {"to": "1 C", "distance_Å": 2.03, "stretching_constant_eV_per_Å2": 14.0}], "Si's_neighbours_in_the_pure_crystal": [{"to": "4 C", "distance_Å": 1.88, "stretching_constant_eV_per_Å2": 10.7}], "principal_stiffnesses_against_moving_that_atom_alone_eV_per_Å2": {"Nb": [26.1, 32.2, 32.2], "Si in the pure crystal": [26.3, 27.4, 27.4]}}, "PBEsol": {"mean_conductivity_at_300_K_without_free_carriers_W_per_m_K": {"pure": 415, "1e17 per cm³": 410, "1e18 per cm³": 382, "1e19 per cm³": 290, "1e20 per cm³": 151, "1e21 per cm³": 50.4}, "defects_per_cm3_that_lower_it_by": {"a tenth": 1.4e+18, "half": 4e+19}, "with_1e20_defects_per_cm3": {"fall_at_300_K_percent": 64, "added_thermal_resistivity_at_300_K_m_K_per_kW": 4.2, "conductivity_at_300_K_with_part_of_the_scattering_W_per_m_K": {"the change of mass alone": 178, "the change of the bonds alone": 239}, "other_conductivities_W_per_m_K": {"across c, at 300 K": {"pure": 440, "with_defects": 156}, "along c, at 300 K": {"pure": 363, "with_defects": 141}, "at 200 K": {"pure": 888, "with_defects": 230}, "at 400 K": {"pure": 262, "with_defects": 115}, "at 600 K": {"pure": 151, "with_defects": 80.4}, "with boundaries that limit free paths to 20 nm, at 300 K": {"pure": 31.6, "with_defects": 24.6}, "with boundaries that limit free paths to 100 nm, at 300 K": {"pure": 92.0, "with_defects": 50.2}, "with boundaries that limit free paths to 1000 nm, at 300 K": {"pure": 230, "with_defects": 81.0}}, "below_which_half_of_the_heat_is_carried_by_relaxation_times_at_300_K": {"frequency_THz": {"pure": 4.9}, "free_path_nm": {"pure": 850}}, "mean_scattering_rates_of_phonons_at_300_K_per_ns": {"2 THz": {"by_the_defects": 1.0, "by_their_mass_alone": 0.53, "by_their_bonds_alone": 0.33, "in_the_pure_crystal": 2.2}, "3 THz": {"by_the_defects": 9.7, "by_their_mass_alone": 3.8, "by_their_bonds_alone": 1.8, "in_the_pure_crystal": 6.0}, "4 THz": {"by_the_defects": 160, "by_their_mass_alone": 21, "by_their_bonds_alone": 6.4, "in_the_pure_crystal": 5.8}, "6 THz": {"by_the_defects": 180, "by_their_mass_alone": 290, "by_their_bonds_alone": 61, "in_the_pure_crystal": 23}, "8 THz": {"by_the_defects": 88, "by_their_mass_alone": 77, "by_their_bonds_alone": 90, "in_the_pure_crystal": 35}, "12 THz": {"by_the_defects": 72, "by_their_mass_alone": 58, "by_their_bonds_alone": 36, "in_the_pure_crystal": 100}}}, "lowest_resonance": {"frequency_THz": 4.4}, "the_guest's_neighbours": [{"to": "3 C", "distance_Å": 2.01, "stretching_constant_eV_per_Å2": 15.1}, {"to": "1 C", "distance_Å": 2.04, "stretching_constant_eV_per_Å2": 13.6}], "Si's_neighbours_in_the_pure_crystal": [{"to": "4 C", "distance_Å": 1.89, "stretching_constant_eV_per_Å2": 10.3}], "principal_stiffnesses_against_moving_that_atom_alone_eV_per_Å2": {"Nb": [24.7, 30.3, 30.3], "Si in the pure crystal": [24.6, 25.6, 25.6]}}}, "agreement": "At 300 K, 1e20 of these defects per cm³ lower the mean conductivity by 61% in r²SCAN, 63% in HSE06 and 64% in PBEsol. So the methods agree closely on the added resistivity, whose largest value is 1.11 times the smallest. Beside that of the Si that it replaces, the guest's mean stiffness is 12% higher in r²SCAN, 12% higher in HSE06 and 13% higher in PBEsol. In every method the change of mass alone scatters more than that of the bonds. The lowest resonance is at 4.7 THz in r²SCAN, 4.6 THz in HSE06 and 4.4 THz in PBEsol.", "structure": {"host": {"cell_in_Å": {"r²SCAN": {"a": 3.076, "c": 10.071}, "HSE06": {"a": 3.069, "c": 10.048}, "PBEsol": {"a": 3.079, "c": 10.08}}, "sites_in_r²SCAN": [["Si", "2a", 0.0, 0.0, 0.0], ["Si", "2b", 0.3333, 0.6667, 0.25], ["C", "2a", 0.0, 0.0, 0.1874], ["C", "2b", 0.3333, 0.6667, 0.4381]], "starting_structure": "a calculated one from the Alexandria database"}, "the_guest's_place_in_r²SCAN_as_fractions_of_the_cell": [0.002, 0.002, 0.994], "nearby_atoms_in_r²SCAN_in_Å_from_the_guest_with_x_along_a_and_y_in_the_plane_of_a_and_b": [["Nb", 0.0, 0.0, 0.0], ["C", 1.67, 0.96, -0.61], ["C", -1.67, 0.95, -0.61], ["C", -0.01, -1.93, -0.61], ["C", 0.0, 0.0, 2.04], ["C", 0.0, 0.0, -3.05], ["Si", 1.57, 0.9, -2.5], ["Si", -1.58, 0.9, -2.5], ["Si", -0.01, -1.82, -2.5], ["Si", 3.12, -0.01, 0.07], ["Si", 1.55, 2.71, 0.07], ["Si", -1.56, 2.7, 0.07], ["Si", 1.56, -2.71, 0.07], ["Si", -3.13, -0.01, 0.07], ["Si", -1.58, -2.71, 0.07], ["Si", 0.0, 1.8, 2.61], ["Si", 1.56, -0.91, 2.61], ["Si", -1.57, -0.91, 2.61]]}, "notes": {"on all the methods": ["These values are for this defect alone, spread at random, with no clusters or precipitates. The higher concentrations may be far more than the crystal can dissolve.", "A charged defect comes with free carriers or with other defects that balance its charge, and their own scattering is left out, as is any heat that carriers conduct. For a shallow dopant, the free carriers can scatter more than the dopant does.", "The charge's pull on the ions is included only within the supercell. In 16 tests in r²SCAN, carrying it on to 11 Å by Coulomb's law typically raised the added resistivity by about 10% (from −4 to +21%), so it's probably a little low here, unless other charges screen that pull. The rates at the lowest frequencies typically rose by half, and at most nearly threefold, while some others fell. In 56 more tests it moved the lowest resonance by over 10% in about a tenth, and at most by a factor of two.", "Spin–orbit coupling is left out.", "In r²SCAN, the added resistivity at 1e20 per cm³ changes by 3.5% without the finest mesh of wavevectors, by relaxation times, and by 2.9% if the second neighbours' own force constants come from the strain alone.", "In the small supercell, one k-point leaves a force of up to 0.28 eV/Å in r²SCAN on the structure that was relaxed with several. So the defect feels its periodic images strongly there, and the other methods' differences from r²SCAN are less sure.", "The pure crystal's own force constants and scattering rates were calculated once beforehand, in 392 core-hours, which the runs below leave out.", "VASP prints its BRMIX warning once in a charged cell's first, rough run, since that starts from neutral atoms' density. That one is harmless."]}, "run_times": ["r²SCAN relaxation in VASP, 2 runs (72 to 256 atoms): 379 to 1,833 s each on 32 vCPUs (AMD EPYC).", "r²SCAN relaxation in VASP (72 atoms): 85 s on 16 vCPUs (AMD EPYC).", "r²SCAN force constants in VASP (72 atoms): 1,622 s on 16 vCPUs (AMD EPYC).", "the change in the force constants, and the supercell's stability, 4 runs: 2 s each on 4 vCPUs (AMD EPYC).", "r²SCAN force constants in VASP, 3 runs (256 atoms): 1,805 to 2,491 s each on 32 vCPUs (AMD EPYC).", "the T-matrix, and the Boltzmann equation in phono3py, 3 runs: 366 to 433 s each on 16 vCPUs (AMD EPYC).", "the scattering's phase shifts, for any resonances, 3 runs: 72 to 78 s each on 16 vCPUs (AMD EPYC, Intel Xeon).", "HSE06 relaxation in VASP (72 atoms): 277 s on 16 vCPUs (AMD EPYC).", "HSE06 force constants in VASP (72 atoms): 1,460 s on 16 vCPUs (AMD EPYC).", "PBEsol relaxation in VASP (72 atoms): 58 s on 16 vCPUs (Intel Xeon).", "PBEsol force constants in VASP (72 atoms): 206 s on 16 vCPUs (Intel Xeon)."]}